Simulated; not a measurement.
{"material": "amorphous Si₇₆Al₂₄ oxynitride with 18% N", "nominal_atomic_percent": {"Al": 8.81, "N": 11.39, "O": 51.91, "Si": 27.89}, "how_its_cells_were_made": "The learned potential PET-MAD-S 1.6 cooled 6 melts of about 99 atoms (starting temperature 4100 to 4400 K) at 90 to 97 K/ps, with its pressure corrected to DFT's, to 45% of their starting temperature, and then to 300 K in a few ps. VASP, in r²SCAN+rVV10 without spin, then relaxed each glass's atoms and volume at 0 K. Springs kept the hot anions from pairing. So fast a quench leaves more disorder than a real glass has, and the composition may really crystallise or unmix.", "cell": "Number 6 of 6. One cell's values scatter about the glass's.", "atoms_in_the_cell": {"Al": 8, "N": 12, "O": 52, "Si": 29}, "structure": {"method": "A learned potential's quench, last relaxed in r²SCAN+rVV10 by our DFT code.", "cubic_cell_side_angstrom": 11.141, "positions_angstrom": {"Al": [[8.45, 10.61, 5.79], [6.68, 4.21, 10.94], [2.21, 6.84, 4.62], [2.09, 2.78, 1.69], [6.38, 9.21, 8.18], [11.11, 0.96, 6.4], [1.53, 10.57, 10.16], [10.92, 4.23, 7.06]], "N": [[8.47, 3.44, 4.8], [4.74, 8.68, 7.58], [2.63, 7.32, 6.3], [2.29, 9.97, 6.92], [7.99, 1.2, 5.61], [4.67, 9.51, 4.99], [3.33, 3.22, 8.63], [3.92, 3.41, 2.91], [7.15, 10.52, 2.23], [5.67, 4.56, 4.9], [4.38, 9.54, 2.13], [1.57, 4.54, 2.02]], "O": [[4.01, 6.04, 1.82], [2.77, 9.68, 10.92], [6.14, 3.28, 1.19], [10.28, 2.46, 6.68], [8.87, 9.92, 4.27], [2.78, 8.07, 3.56], [8.89, 8.32, 2.12], [6.82, 8.44, 3.81], [9.19, 8.71, 8.61], [2.81, 2.41, 0.14], [10.08, 4.75, 3.11], [9.46, 11.12, 1.01], [1.43, 1.62, 2.7], [2.58, 0.65, 9.22], [7.11, 9.47, 6.39], [10.38, 4.33, 8.67], [6.16, 2.19, 3.71], [10.83, 6.55, 1.41], [1.47, 4.23, 6.85], [8.13, 3.5, 7.62], [4.21, 0.29, 7.06], [8.44, 6.03, 8.57], [0.09, 8.35, 7.11], [6.61, 10.78, 8.92], [3.75, 5.33, 10.47], [0.37, 10.2, 8.92], [4.93, 1.41, 10.0], [3.54, 3.09, 5.79], [8.4, 1.71, 2.63], [4.9, 1.05, 1.88], [10.85, 9.01, 0.5], [4.3, 5.81, 7.98], [8.28, 3.99, 10.31], [0.33, 10.37, 2.63], [6.05, 7.11, 5.78], [9.01, 7.31, 10.82], [5.74, 4.02, 9.46], [5.39, 10.32, 0.11], [0.75, 6.4, 3.85], [2.63, 10.73, 3.89], [7.25, 0.96, 0.1], [10.17, 5.15, 5.83], [9.94, 10.71, 6.94], [1.73, 1.58, 7.04], [4.52, 7.78, 11.09], [8.09, 6.02, 4.49], [0.37, 0.55, 4.85], [3.15, 5.32, 4.21], [6.89, 7.98, 9.25], [2.42, 7.82, 8.65], [0.72, 0.31, 0.23], [6.22, 5.82, 0.32]], "Si": [[3.7, 7.28, 7.68], [4.69, 6.22, 0.34], [6.6, 5.82, 5.01], [8.62, 2.65, 6.32], [4.33, 4.62, 9.11], [6.14, 8.66, 5.26], [4.08, 9.19, 0.47], [10.94, 10.51, 1.13], [9.89, 7.76, 0.95], [10.44, 9.47, 7.98], [0.26, 5.56, 2.58], [5.53, 10.71, 1.82], [1.2, 0.27, 3.52], [9.3, 4.87, 4.52], [3.44, 2.01, 9.88], [6.11, 0.35, 10.23], [2.57, 3.14, 7.1], [4.02, 9.82, 6.54], [8.79, 4.44, 8.87], [8.38, 7.44, 9.35], [2.67, 0.32, 7.58], [3.56, 9.43, 3.63], [8.09, 0.61, 1.47], [4.17, 4.0, 4.61], [3.11, 4.95, 2.55], [7.74, 2.08, 4.09], [5.34, 2.56, 2.35], [8.02, 9.27, 3.09], [1.69, 8.36, 7.26]]}}, "density": {"method": "The volume that VASP's r²SCAN+rVV10 gave after the learned potential's quench.", "known_error": "It was 4% from the measured density (root mean square) in 45 oxide glasses and dense films.", "g_per_cm3": 2.44}, "thermal_conductivity": {"method": "Calculated by the harmonic theory of Allen and Feldman, in r²SCAN+rVV10 without spin, by our plane-wave PAW DFT code. That relaxed the cell's atoms again at its volume, to 0.003 eV/Å, and found its force constants by perturbation theory, at 500 eV and Γ. They were interpolated to 4×4×4 wavevectors, with the long-ranged forces of the Born charges. A mode's diffusivity sums its couplings to the others by the heat flux, and we gave that sum's delta function a Gaussian's standard deviation of 1.5 meV, which is four spacings of the lower half of the modes. The modes have Bose–Einstein statistics, and the structure is frozen at every temperature. Anharmonicity, the long free paths of sound waves, any electrons' heat and a film's interfaces are left out.", "known_error": "It usually reads low, and it failed its check on films. For about 55 bulk oxide glasses at room temperature, it gave a median 0.8 of the measured value, and 0.65 to 1.1 for eight in ten. About a quarter of those were measured as diffusivities, which we multiplied by our own heat capacities. For 19 oxide and nitride films the median was 0.8 too, but that range was 0.5 to 1.6, and it predicted the changes between one laboratory's films no better than assuming none. In–Zn and In–Ga–Zn oxides read 0.45 to 0.75, and no oxide of Hf or Zr could be checked. Other temperatures are nearly unchecked, and the cold values can be much lower still, as Si₃N₄'s was at 100 K.", "at_300_k_w_per_m_k": 0.975, "along_x_y_and_z_at_300_k_w_per_m_k": [0.948, 0.981, 0.998], "by_temperature_w_per_m_k": {"100 K": 0.452, "150 K": 0.652, "200 K": 0.795, "250 K": 0.898, "300 K": 0.975, "400 K": 1.08, "500 K": 1.15, "600 K": 1.19}}, "dielectric_response": {"method": "Perturbation theory in r²SCAN+rVV10 by our DFT code, on a shifted 2×2×2 mesh, with the ions' part from the harmonic modes at Γ. One soft mode can dominate that part in a cell.", "known_error": "These weren't themselves checked against measurements. In 356 oxide cells both constants were a median 2% above those of a method in VASP, whose static constant erred by about 25% against measured oxides. That one was 1.6 to 1.8 times too high for five of nine films with much La or Zr, and only 0.4 to 0.6 of the four highest measured constants, those of Nb₂O₅, SrTa₂O₆, LaLuO₃ and a bismuth borate.", "electronic_dielectric_constant": 2.5, "static_dielectric_constant": 5.08, "mean_born_charges_e": {"Al": 2.74, "N": -1.98, "O": -1.71, "Si": 3.13}}, "run_times": ["r²SCAN+rVV10 relaxation, perturbation theory with a field and Allen–Feldman sums in our DFT code (101 atoms): 475 s on 16 vCPUs (AMD EPYC)."]}